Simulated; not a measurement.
{"formula": "Sr6Rh2Pt", "space_group": "P-31m", "property": "relaxed structure and formation energy", "method": {"name": "r²SCAN", "program": "our DFT code", "known_error": "On alloys and other crystals with few anions or none in our tests, it missed measured formation enthalpies by 0.05 eV per atom and volumes by 1.5% on average. Its competing phases and elements may have used any of our builds. Put on one zero, their energies agreed within 0.13 meV per atom in nine of ten, but about one magnetic run in fifty ended in another state."}, "notes": ["A learned potential took the relaxation's first steps, and DFT finished it. No distortion of lower symmetry was looked for, except any that an order of spins or orbitals brings, so the crystal may be unstable against one.", "The values with spin–orbit coupling rest on a further run, with no atom moved. All the others leave it out. In our tests on six compounds, our DFT code and VASP differed by 0.01 eV per atom on average in the coupling's effect on the formation energy.", "The hull is built from a list of measured and predicted phases of these elements, in the same method. Most of those were relaxed by a learned potential and then loosely by DFT, which in a few left the potential's cell as it was.", "In our tests the cohesive energies of 22 transition metals missed by 0.4 eV per atom on average, and a compound carries its elements' errors in proportion.", "The states at the Fermi level are averaged over about 0.1 eV.", "The formation energy is relative to fcc Sr (ferromagnetic in r²SCAN, unlike the real metal; the moments lower that metal by about 8 meV per Sr atom), fcc Rh and fcc Pt.", "Our list of phases has no other structure of this formula, so none was compared."], "values": {"formation_energy_eV_per_atom": -0.316, "energy_above_hull_meV_per_atom": 62, "cohesive_energy_eV_per_atom": 3.35, "band_gap_eV": 0.0, "states_at_fermi_level_per_eV_per_atom": 0.45, "unenhanced_sommerfeld_coefficient_mJ_per_K2_per_mol_of_atoms": 1.05, "density_g_per_cm3": 4.73, "volume_Å3_per_atom": 36.12, "magnetic_order": "none", "formation_energy_with_spin_orbit_eV_per_atom": -0.296, "band_gap_with_spin_orbit_eV": 0.0, "states_at_fermi_level_with_spin_orbit_per_eV_per_atom": 0.46, "dimensions_of_bonding": 3, "is_polar": false, "nearest_neighbours_Å": {"Sr–Rh": 2.96, "Sr–Pt": 3.06}, "neighbours": {"Sr": "2 Rh at 2.96 Å and 1 Pt at 3.06 Å", "Rh": "6 Sr at 2.96 Å [octahedron]", "Pt": "6 Sr at 3.06 Å [octahedron]"}, "lowest_mixture_of_other_formulas": [{"formula": "Sr5Rh2", "space_group": "C2/c", "share_of_atoms": 0.518, "formation_energy_eV_per_atom": -0.195, "structure_is_from": "Alexandria"}, {"formula": "Sr7Pt3", "space_group": "Pnma", "share_of_atoms": 0.37, "formation_energy_eV_per_atom": -0.664, "structure_is_from": "the Materials Project"}, {"formula": "SrRh2", "space_group": "Fd-3m", "share_of_atoms": 0.111, "formation_energy_eV_per_atom": -0.278, "structure_is_from": "the Materials Project"}], "energy_above_that_mixture_meV_per_atom": 62}, "structure": {"cell": {"a": 7.323, "c": 7}, "sites": [["Sr", "6k", 0.3357, 0, 0.2398], ["Rh", "2c", "1/3", "2/3", 0], ["Pt", "1b", 0, 0, 0.5]], "relaxed_in": "r²SCAN", "before_relaxation": {"source": "a calculated one from the Alexandria database", "space_group": "P-31m", "cell": {"a": 7.363, "c": 7.017}, "sites": [["Sr", "6k", 0.3358, 0, 0.2412], ["Rh", "2c", "1/3", "2/3", 0], ["Pt", "1b", 0, 0, 0.5]]}}, "notes_on_the_results": {"notes": ["No lower state came from starting with parallel spins."]}, "run_times": {"relaxation_and_ground_state": ["The learned potential PET-MAD, first guess at the structure, which DFT may not use (9 atoms): 14 s on 4 vCPUs (AMD EPYC).", "Our DFT code, r²SCAN single point, 4 runs (9 atoms): from 8 s (5×5×5 k-mesh, light settings) to 16 s (4×4×4 k-mesh, spin-polarised) on 4 vCPUs (AMD EPYC), summing to 49 s.", "Our DFT code, r²SCAN relaxation, 2 runs (9 atoms): 8 s (7×7×7 k-mesh, 2 steps) and 12 s (150 k-points, 5 steps) on 16 vCPUs (AMD EPYC).", "Our DFT code, r²SCAN single point with band energies (9 atoms, 150 k-points, bands at 95 k-points): 10 s on 16 vCPUs (AMD EPYC).", "Our DFT code, r²SCAN single point with density of states (9 atoms, 80 k-points, 640-point k-mesh for the density of states): 10 s on 16 vCPUs (AMD EPYC).", "Our DFT code, r²SCAN+SOC single point with density of states (9 atoms, 80 k-points, 640-point k-mesh for the density of states): 19 s on 16 vCPUs (AMD EPYC).", "Together these used 20 vCPU-minutes."]}}